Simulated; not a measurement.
{"series": "GaN with n Be on cation sites and n Hf on cation sites, in a cell of 48 formula units, stress-free", "what_changes": "the number n", "about": "These values are gathered from the members' own records, and the series may have further members that aren't given here. A pair of members is compared in the methods that have both. The methods disagree on it if two put it in opposite orders, each by more than any stated margin, and it's otherwise too close to tell if one is within that margin. Signs are counted likewise. A percentage is null where the mean size is within the margin. Agreement between methods doesn't show that they're right.", "quantities": [{"quantity": "the rock salt phase's energy over the wurtzite phase's, in meV per formula unit", "methods_and_checks": ["DFT, from structures that the learned potential PET-MAD proposed. Each semilocal functional has its own relaxations, and any other method is a single point on those of r²SCAN+rVV10. Rock salt's cations are always quasi-random. The nearest checks against measurements follow, for r²SCAN+rVV10. The dopant's share past which rock salt is lower than wurtzite, against where it first appears in films: 33% off on 4 values (mark 25%). This missed our marks. It's 49% against 35 to 40% in AlScN, 37% against 58% in ZnMgO, and 19% against 30% in AlCrN."], "members": [{"member": "n = 0 (Ga48N48)", "r²SCAN+rVV10": 891.3, "r²SCAN": 947.1, "PBEsol": 860.5, "LDA": 880.6, "HSE06": 955.1, "RPA@r²SCAN": 882.7}, {"member": "n = 2 (Ga44Be2Hf2N48)", "r²SCAN+rVV10": 805.6, "r²SCAN": 857.2, "PBEsol": 772.9, "LDA": 790.2, "HSE06": 861.3}, {"member": "n = 4 (Ga40Be4Hf4N48)", "r²SCAN+rVV10": 704.2, "r²SCAN": 751.7, "PBEsol": 672.6, "LDA": 686.4, "HSE06": 751.3}, {"member": "n = 6 (Ga36Be6Hf6N48)", "r²SCAN+rVV10": 617.2, "r²SCAN": 660.5, "PBEsol": 588.0, "LDA": 599.1, "HSE06": 656.5}, {"member": "n = 8 (Ga32Be8Hf8N48)", "note": "Its own record lists a doubt. In r²SCAN, the rock salt phase distorted past our own limit of 0.40 Å rms.", "r²SCAN+rVV10": 554.1, "PBEsol": 525.2, "LDA": 534.4, "HSE06": 586.1}, {"member": "n = 12 (Ga24Be12Hf12N48)", "note": "Its own record lists a doubt. In r²SCAN, the rock salt phase distorted past our own limit of 0.40 Å rms.", "r²SCAN+rVV10": 407.0, "PBEsol": 382.0, "LDA": 388.0, "HSE06": 426.4}], "agreement": {"margin": 2.0, "all methods": {"on_each_member's_sign": {"agree": 6, "disagree": 0}, "on_each_pair's_order": {"agree": 15, "disagree": 0}}, "PBEsol against r²SCAN+rVV10": {"on_each_member's_sign": {"agree": 6, "disagree": 0}, "on_each_pair's_order": {"agree": 15, "disagree": 0}, "mean_difference": -29.7, "mean_absolute_difference_as_percent_of_the_mean_size": 4.5, "mean_absolute_difference_in_changes_between_members_as_percent_of_their_mean_size": 1.5}, "LDA against r²SCAN+rVV10": {"on_each_member's_sign": {"agree": 6, "disagree": 0}, "on_each_pair's_order": {"agree": 15, "disagree": 0}, "mean_difference": -16.8, "mean_absolute_difference_as_percent_of_the_mean_size": 2.5, "mean_absolute_difference_in_changes_between_members_as_percent_of_their_mean_size": 1.7}, "HSE06 against r²SCAN+rVV10": {"on_each_member's_sign": {"agree": 6, "disagree": 0}, "on_each_pair's_order": {"agree": 15, "disagree": 0}, "mean_difference": 42.9, "mean_absolute_difference_as_percent_of_the_mean_size": 6.5, "mean_absolute_difference_in_changes_between_members_as_percent_of_their_mean_size": 9.2}, "r²SCAN against r²SCAN+rVV10": {"on_each_member's_sign": {"agree": 4, "disagree": 0}, "on_each_pair's_order": {"agree": 6, "disagree": 0}, "mean_difference": 49.6, "mean_absolute_difference_as_percent_of_the_mean_size": 6.6, "mean_absolute_difference_in_changes_between_members_as_percent_of_their_mean_size": 4.5}}}, {"quantity": "the wurtzite phase's gap, in eV", "methods_and_checks": ["DFT, from structures that the learned potential PET-MAD proposed. Each semilocal functional has its own relaxations, and any other method is a single point on those of r²SCAN+rVV10. The gap counts a defect's level. The nearest checks against measurements follow. The HSE06 gap, against AlScN, AlBN, AlYN and ZnMgO films: 12% off on 13 values (mark 10%); the changes are 39% off; 7 of 8 go the right way. This missed our marks."], "members": [{"member": "n = 0 (Ga48N48)", "r²SCAN+rVV10": 2.37, "r²SCAN": 2.36, "PBEsol": 1.89, "LDA": 2.13, "HSE06": 3.26, "G₀W₀@r²SCAN": 3.6}, {"member": "n = 2 (Ga44Be2Hf2N48)", "r²SCAN+rVV10": 2.43, "r²SCAN": 2.43, "PBEsol": 1.96, "LDA": 2.18, "HSE06": 3.3}, {"member": "n = 4 (Ga40Be4Hf4N48)", "r²SCAN+rVV10": 2.4, "r²SCAN": 2.4, "PBEsol": 1.93, "LDA": 2.13, "HSE06": 3.22}, {"member": "n = 6 (Ga36Be6Hf6N48)", "r²SCAN+rVV10": 2.37, "r²SCAN": 2.37, "PBEsol": 1.91, "LDA": 2.09, "HSE06": 3.17}, {"member": "n = 8 (Ga32Be8Hf8N48)", "r²SCAN+rVV10": 2.5, "r²SCAN": 2.5, "PBEsol": 2.04, "LDA": 2.2, "HSE06": 3.28}, {"member": "n = 12 (Ga24Be12Hf12N48)", "r²SCAN+rVV10": 2.53, "r²SCAN": 2.57, "PBEsol": 2.06, "LDA": 2.14, "HSE06": 3.3}], "agreement": {"margin": 0.03, "all methods": {"on_each_member's_sign": {"agree": 6, "disagree": 0}, "on_each_pair's_order": {"agree": 5, "disagree": 3, "too_close_to_tell": 7}}, "r²SCAN against r²SCAN+rVV10": {"on_each_member's_sign": {"agree": 6, "disagree": 0}, "on_each_pair's_order": {"agree": 10, "disagree": 0, "too_close_to_tell": 5}, "mean_difference": 0.005, "mean_absolute_difference_as_percent_of_the_mean_size": 0.3, "mean_absolute_difference_in_changes_between_members_as_percent_of_their_mean_size": 20.5}, "PBEsol against r²SCAN+rVV10": {"on_each_member's_sign": {"agree": 6, "disagree": 0}, "on_each_pair's_order": {"agree": 10, "disagree": 0, "too_close_to_tell": 5}, "mean_difference": -0.468, "mean_absolute_difference_as_percent_of_the_mean_size": 19.2, "mean_absolute_difference_in_changes_between_members_as_percent_of_their_mean_size": 10.7}, "LDA against r²SCAN+rVV10": {"on_each_member's_sign": {"agree": 6, "disagree": 0}, "on_each_pair's_order": {"agree": 6, "disagree": 1, "too_close_to_tell": 8}, "mean_difference": -0.288, "mean_absolute_difference_as_percent_of_the_mean_size": 11.8, "mean_absolute_difference_in_changes_between_members_as_percent_of_their_mean_size": 74.6}, "HSE06 against r²SCAN+rVV10": {"on_each_member's_sign": {"agree": 6, "disagree": 0}, "on_each_pair's_order": {"agree": 7, "disagree": 0, "too_close_to_tell": 8}, "mean_difference": 0.822, "mean_absolute_difference_as_percent_of_the_mean_size": 33.8, "mean_absolute_difference_in_changes_between_members_as_percent_of_their_mean_size": 73.0}}}, {"quantity": "the barrier to uniform reversal by the layered hexagonal structure, in meV per formula unit", "methods_and_checks": ["DFT, from structures that the learned potential PET-MAD proposed. Each semilocal functional has its own relaxations, and any other method is a single point on those of r²SCAN+rVV10. A barrier is its top over the starting state, so it leaves out the larger climb from any lower structure on the way. Barriers have no measured values. The nearest checks against measurements follow, for r²SCAN+rVV10. The steepest slope of a uniform reversal's energy against its polarisation, in stress-free cells, against alloy films' coercive fields: 4.0 times as large on 9 values (mark 50%). This missed our marks. In clamped AlScN it's 6 times. Films switch by nuclei and moving walls. That slope's relative changes, against those of coercive fields: the changes are 39% off; 12 of 14 go the right way. This met our marks."], "members": [{"member": "n = 0 (Ga48N48)", "r²SCAN+rVV10": 490.2, "r²SCAN": 495.4, "PBEsol": 468.1, "LDA": 487.0, "HSE06": 489.7, "RPA@r²SCAN": 488.3}, {"member": "n = 2 (Ga44Be2Hf2N48)", "r²SCAN+rVV10": 431.5, "r²SCAN": 436.2, "PBEsol": 410.4, "LDA": 426.7, "HSE06": 430.2}, {"member": "n = 4 (Ga40Be4Hf4N48)", "r²SCAN+rVV10": 366.6, "r²SCAN": 370.4, "PBEsol": 348.2, "LDA": 362.3, "HSE06": 363.8}, {"member": "n = 6 (Ga36Be6Hf6N48)", "r²SCAN+rVV10": 327.5, "r²SCAN": 329.9, "PBEsol": 309.2, "LDA": 321.8, "HSE06": 324.1}, {"member": "n = 8 (Ga32Be8Hf8N48)", "r²SCAN+rVV10": 295.5, "r²SCAN": 298.4, "PBEsol": 278.8, "LDA": 289.7, "HSE06": 292.3}, {"member": "n = 12 (Ga24Be12Hf12N48)", "r²SCAN+rVV10": 220.3, "r²SCAN": 223.2, "PBEsol": 204.2, "LDA": 211.7, "HSE06": 218.8}], "agreement": {"margin": 2.0, "all methods": {"on_each_member's_sign": {"agree": 6, "disagree": 0}, "on_each_pair's_order": {"agree": 15, "disagree": 0}}, "r²SCAN against r²SCAN+rVV10": {"on_each_member's_sign": {"agree": 6, "disagree": 0}, "on_each_pair's_order": {"agree": 15, "disagree": 0}, "mean_difference": 3.65, "mean_absolute_difference_as_percent_of_the_mean_size": 1.0, "mean_absolute_difference_in_changes_between_members_as_percent_of_their_mean_size": 1.1}, "PBEsol against r²SCAN+rVV10": {"on_each_member's_sign": {"agree": 6, "disagree": 0}, "on_each_pair's_order": {"agree": 15, "disagree": 0}, "mean_difference": -18.8, "mean_absolute_difference_as_percent_of_the_mean_size": 5.3, "mean_absolute_difference_in_changes_between_members_as_percent_of_their_mean_size": 2.4}, "LDA against r²SCAN+rVV10": {"on_each_member's_sign": {"agree": 6, "disagree": 0}, "on_each_pair's_order": {"agree": 15, "disagree": 0}, "mean_difference": -5.4, "mean_absolute_difference_as_percent_of_the_mean_size": 1.5, "mean_absolute_difference_in_changes_between_members_as_percent_of_their_mean_size": 1.8}, "HSE06 against r²SCAN+rVV10": {"on_each_member's_sign": {"agree": 6, "disagree": 0}, "on_each_pair's_order": {"agree": 15, "disagree": 0}, "mean_difference": -2.12, "mean_absolute_difference_as_percent_of_the_mean_size": 0.6, "mean_absolute_difference_in_changes_between_members_as_percent_of_their_mean_size": 1.2}}}, {"quantity": "the barrier on the lowest free path found, in meV per formula unit", "methods_and_checks": ["DFT, from structures that the learned potential PET-MAD proposed. Each semilocal functional has its own relaxations, and any other method is a single point on those of r²SCAN+rVV10. A barrier is its top over the starting state, so it leaves out the larger climb from any lower structure on the way. On a free path the rows of atoms needn't reverse in step, so its barrier depends on the cell's size. The main method is r²SCAN+rVV10. The other methods have only the saddle that is highest in the main one. Barriers have no measured values. The nearest checks against measurements follow, for r²SCAN+rVV10. The steepest slope of a uniform reversal's energy against its polarisation, in stress-free cells, against alloy films' coercive fields: 4.0 times as large on 9 values (mark 50%). This missed our marks. In clamped AlScN it's 6 times. Films switch by nuclei and moving walls. That slope's relative changes, against those of coercive fields: the changes are 39% off; 12 of 14 go the right way. This met our marks."], "members": [{"member": "n = 0 (Ga48N48)", "r²SCAN+rVV10": 126.2, "r²SCAN": 120.0, "PBEsol": 118.5, "LDA": 126.6, "HSE06": 116.4}, {"member": "n = 2 (Ga44Be2Hf2N48)", "r²SCAN+rVV10": 114.6, "r²SCAN": 108.5, "PBEsol": 107.7, "LDA": 114.9, "HSE06": 104.7}, {"member": "n = 4 (Ga40Be4Hf4N48)", "r²SCAN+rVV10": 100.8, "r²SCAN": 95.3, "PBEsol": 95.7, "LDA": 101.8, "HSE06": 90.7}, {"member": "n = 6 (Ga36Be6Hf6N48)", "r²SCAN+rVV10": 90.5, "r²SCAN": 84.7, "PBEsol": 85.0, "LDA": 91.0, "HSE06": 81.2}, {"member": "n = 8 (Ga32Be8Hf8N48)", "r²SCAN+rVV10": 73.7, "r²SCAN": 68.4, "PBEsol": 70.4, "LDA": 74.7, "HSE06": 63.3}, {"member": "n = 12 (Ga24Be12Hf12N48)", "r²SCAN+rVV10": 64.4, "r²SCAN": 61.1, "PBEsol": 61.8, "LDA": 65.0, "HSE06": 58.0}], "agreement": {"margin": 2.0, "all methods": {"on_each_member's_sign": {"agree": 6, "disagree": 0}, "on_each_pair's_order": {"agree": 15, "disagree": 0}}, "r²SCAN against r²SCAN+rVV10": {"on_each_member's_sign": {"agree": 6, "disagree": 0}, "on_each_pair's_order": {"agree": 15, "disagree": 0}, "mean_difference": -5.37, "mean_absolute_difference_as_percent_of_the_mean_size": 5.6, "mean_absolute_difference_in_changes_between_members_as_percent_of_their_mean_size": 3.9}, "PBEsol against r²SCAN+rVV10": {"on_each_member's_sign": {"agree": 6, "disagree": 0}, "on_each_pair's_order": {"agree": 15, "disagree": 0}, "mean_difference": -5.18, "mean_absolute_difference_as_percent_of_the_mean_size": 5.5, "mean_absolute_difference_in_changes_between_members_as_percent_of_their_mean_size": 8.3}, "LDA against r²SCAN+rVV10": {"on_each_member's_sign": {"agree": 6, "disagree": 0}, "on_each_pair's_order": {"agree": 15, "disagree": 0}, "mean_difference": 0.633, "mean_absolute_difference_as_percent_of_the_mean_size": 0.7, "mean_absolute_difference_in_changes_between_members_as_percent_of_their_mean_size": 1.2}, "HSE06 against r²SCAN+rVV10": {"on_each_member's_sign": {"agree": 6, "disagree": 0}, "on_each_pair's_order": {"agree": 15, "disagree": 0}, "mean_difference": -9.32, "mean_absolute_difference_as_percent_of_the_mean_size": 9.8, "mean_absolute_difference_in_changes_between_members_as_percent_of_their_mean_size": 5.1}}}, {"quantity": "the polarisation that reverses by the layered hexagonal structure, in μC/cm²", "methods_and_checks": ["DFT, from structures that the learned potential PET-MAD proposed. Each semilocal functional has its own relaxations, and any other method is a single point on those of r²SCAN+rVV10. The nearest checks against measurements follow, for r²SCAN+rVV10. The polarisation, against the remanent one of AlScN, AlBN, AlYN, AlGdN, GaScN and ZnMgO films: 7% off on 15 values (mark 10%); the changes are 37% off; 6 of 6 go the right way. This met our marks."], "members": [{"member": "n = 0 (Ga48N48)", "r²SCAN+rVV10": 134.2, "r²SCAN": 133.5, "PBEsol": 133.7, "LDA": 136.6}, {"member": "n = 2 (Ga44Be2Hf2N48)", "r²SCAN+rVV10": 133.1, "r²SCAN": 132.5, "PBEsol": 132.8, "LDA": 135.5}, {"member": "n = 4 (Ga40Be4Hf4N48)", "r²SCAN+rVV10": 130.2, "r²SCAN": 129.6, "PBEsol": 129.9, "LDA": 132.5}, {"member": "n = 6 (Ga36Be6Hf6N48)", "r²SCAN+rVV10": 127.1, "r²SCAN": 126.7, "PBEsol": 126.9, "LDA": 129.2}, {"member": "n = 8 (Ga32Be8Hf8N48)", "r²SCAN+rVV10": 125.0, "r²SCAN": 124.8, "PBEsol": 124.8, "LDA": 127.0}, {"member": "n = 12 (Ga24Be12Hf12N48)", "r²SCAN+rVV10": 109.4, "r²SCAN": 109.5, "PBEsol": 108.7, "LDA": 110.0}], "agreement": {"margin": 0.3, "all methods": {"on_each_member's_sign": {"agree": 6, "disagree": 0}, "on_each_pair's_order": {"agree": 15, "disagree": 0}}, "r²SCAN against r²SCAN+rVV10": {"on_each_member's_sign": {"agree": 6, "disagree": 0}, "on_each_pair's_order": {"agree": 15, "disagree": 0}, "mean_difference": -0.4, "mean_absolute_difference_as_percent_of_the_mean_size": 0.3, "mean_absolute_difference_in_changes_between_members_as_percent_of_their_mean_size": 3.6}, "PBEsol against r²SCAN+rVV10": {"on_each_member's_sign": {"agree": 6, "disagree": 0}, "on_each_pair's_order": {"agree": 15, "disagree": 0}, "mean_difference": -0.367, "mean_absolute_difference_as_percent_of_the_mean_size": 0.3, "mean_absolute_difference_in_changes_between_members_as_percent_of_their_mean_size": 2.2}, "LDA against r²SCAN+rVV10": {"on_each_member's_sign": {"agree": 6, "disagree": 0}, "on_each_pair's_order": {"agree": 15, "disagree": 0}, "mean_difference": 1.97, "mean_absolute_difference_as_percent_of_the_mean_size": 1.6, "mean_absolute_difference_in_changes_between_members_as_percent_of_their_mean_size": 6.9}}}]}